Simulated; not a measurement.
{"formula": "Cs3PCl7", "space_group": "P4/mbm", "property": "orbital make-up of the electronic states", "method": {"name": "r²SCAN+rVV10, with Löwdin's projections of the states", "program": "our DFT code", "known_error": "In our tests on 61 crystals, our DFT code and VASP agreed within 0.05 eV on a centre and 1 point on a share nine times in ten, but another choice of orbitals often changes a share by 10 to 60% of itself, and typically moves a centre by 0.1 eV, or by 0.3 for an early metal's d and 0.7 for a metal's p."}, "notes": ["Our DFT code projects the states on free atoms' orbitals, made orthogonal by Löwdin's method, and our own script averages over energy, so counts and shares are approximate.", "A shell's centre is the mean energy of the middle 80% of its filled states, over all its element's atoms, and its marks are the means around their 10% and 90% points. Its count includes its share of the bonds, so a formally empty shell has one too.", "Energies are from the valence-band top, and states are counted down to −17 eV. A shell may have gaps between its marks, so its centre is a mean and needn't be a level. Weight in a distant band can pull a mark far out, and the centre too.", "The shares of the highest filled and the lowest empty state are means over any states that are degenerate with them. Those within 0.3 eV can differ, since a flatter band nearby can outweigh that state.", "The rest of the states lies in shells that aren't named, such as most elements' outer s, or in no orbital, as between the atoms. Most metals' empty p shells aren't projected on, so their neighbours' counts and shares take in part of that weight.", "The empty d shell of Cs isn't projected on, so the other atoms' shares take in part of that weight.", "These states are calculated without spin–orbit coupling, which would split Cs 5p.", "The remaining notes are on the crystal's structure and ground state.", "r²SCAN+rVV10 can choose the wrong magnetic order, or give one to a crystal that really has none."], "caution": "The crystal's structure or ground state is in some doubt; see the notes after the results.", "structure": {"cell": {"a": 9.764, "c": 7.143}, "sites": [["Cs", "2a", 0, 0, 0], ["Cs", "4h", 0.1793, 0.6793, 0.5], ["P", "2d", 0, 0.5, 0], ["Cl", "2b", 0, 0, 0.5], ["Cl", "4g", 0.1641, 0.6641, 0], ["Cl", "8k", 0.383, 0.883, 0.2267]], "relaxed_in": "r²SCAN+rVV10", "starting_structure": "a calculated one from the Alexandria database"}, "values": {"filled_shells": {"Cs 5p": {"electrons_per_atom": 6.0, "centre_eV": -7.41, "lower_mark_eV": -7.6, "upper_mark_eV": -6.9}, "P 3p": {"electrons_per_atom": 2.4, "centre_eV": null, "lower_mark_eV": null, "upper_mark_eV": -5.7}, "Cl 3p": {"electrons_per_atom": 5.5, "centre_eV": -2.73, "lower_mark_eV": -5.4, "upper_mark_eV": -1.3}}, "shares_within_0.3_eV_of_the_valence_band_top_percent": {"Cl 3p": 67, "the rest": 33}, "shares_within_0.3_eV_of_the_conduction_band_bottom_percent": {"Cl 3p": 65, "the rest": 35}, "shares_of_the_highest_filled_state_percent": {"Cl 3p": 68, "the rest": 32}, "shares_of_the_lowest_empty_state_percent": {"Cl 3p": 63, "the rest": 37}}, "ground_state": {"method": "r²SCAN+rVV10", "program": "our DFT code", "energy_above_hull_meV_per_atom": 34, "magnetic_order": "antiferromagnetic"}, "notes_on_the_results": {"notes": ["Part of P 3p lies far down, among the s bands, which pull its lower mark down to −15.7 eV, and can pull its centre too, which comes out at −7.97 eV, so neither is given as a value.", "The highest energy at which Cs 5p holds most of the states is −7.13 eV, and the next band begins 1.05 eV above that.", "The remaining notes are on the crystal's structure and ground state.", "In r²SCAN+rVV10, a gap as narrow as this crystal's is often half the real one, or less."]}, "run_times": {"this_property": ["Our DFT code, r²SCAN+rVV10 single point with density of states (44 atoms, 3×3×3 k-mesh, 144-point k-mesh for the density of states, spin-polarised): 3.2 min on 16 vCPUs (Intel Xeon)."]}}